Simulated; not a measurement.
{"formula": "Na3Ce2TiSe6", "space_group": "C2/m", "property": "band gap", "method": {"name": "HSE06, without phonons or spin–orbit coupling", "program": "dft", "known_error": "In our tests on 44 magnetic insulators of 3d metals, HSE06 missed the measured gap, mostly an edge of absorption, by 0.7 eV on average, and was usually too wide."}, "notes": ["The least direct gap is taken within one spin.", "HSE06's band edges were sought on its k-mesh, at points where the ground state's bands lie at or near their edges, and where its own levels pointed to a narrower gap. So a place that symmetry doesn't fix is usually taken from those bands, and is only rough.", "HSE06 can hold up moments and open a false gap in a compound that is really a metal, as many with one d electron or a mixed valence are.", "Coordinates of k are in the reciprocal axes of the conventional cell.", "The remaining notes are on the crystal's structure and ground state.", "r²SCAN leaves the 4f electron of trivalent Ce at the Fermi level, which can make an insulator a metal. A partly filled 4f shell has several states in r²SCAN, and a calculation can end in one that is up to 0.1 eV per atom above the lowest.", "r²SCAN+rVV10 can choose the wrong magnetic order, or give one to a crystal that really has none."], "caution": "The crystal's structure or ground state is in some doubt; see the notes after the results.", "values": {"band_gap_eV": 2.04, "gap_type": "indirect", "valence_top_at": "near k = (0, 0.67, 0.33)", "conduction_bottom_at": "zone-boundary point k = (0.5, 0.5, −0.5)", "least_direct_gap_eV": 2.18, "least_direct_gap_at": "zone-boundary point k = (0.5, 0.5, −0.5)"}, "structure": {"cell": {"a": 7.186, "b": 12.374, "c": 7.251, "beta": 108.99}, "sites": [["Na", "2a", 0, 0, 0], ["Na", "4g", 0, 0.3304, 0], ["Ce", "4h", 0, 0.1687, 0.5], ["Ti", "2d", 0, 0.5, 0.5], ["Se", "4i", 0.2736, 0, 0.7247], ["Se", "8j", 0.2341, 0.346, 0.7345]], "relaxed_in": "r²SCAN+rVV10", "starting_structure": "a calculated one from the Alexandria database"}, "ground_state": {"method": "r²SCAN+rVV10", "program": "dft", "energy_above_hull_meV_per_atom": 40, "band_gap_eV": 0.16, "magnetic_order": "ferromagnetic", "kind_of_order_is_decided_in_this_method": false}, "notes_on_the_results": {"notes": ["Both edges belong to the majority spin.", "The remaining notes are on the crystal's structure and ground state.", "The magnetic order is undecided, since the lowest states are too close to rank with confidence.", "The gap depends on the order: in r²SCAN+rVV10 and on the same k-points, another state, with opposed spins and no net moment, has a gap that is 0.08 eV wider."]}, "run_times": {"this_property": ["HSE06 single point with band energies (12 atoms, 3×3×3 k-mesh, bands at 5 k-points, spin-polarised): 15 min on 16 vCPUs (Intel Xeon)."]}}